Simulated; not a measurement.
{"material": "monolayer PdS₂ on Au(110)", "family": "contacts to monolayer semiconductors", "design": {"channel": "PdS2", "contact": "Au", "face": "(110)"}, "system": "monolayer PdS₂ on Au(110)", "channel": "PdS₂", "contact": "Au", "contact_structure": "fcc", "contact_face": "(110)", "method": "One unstrained sheet on a slab of the contact, relaxed in r²SCAN+rVV10 by our DFT code, with 0.1 eV of Gaussian smearing, from a structure that the learned potential PET-MAD had chosen and relaxed. The free sheet's HSE06 band edges, with spin–orbit shifts from r²SCAN in VASP, are placed by the electrostatic potential at the sheet's innermost atoms. The values are the cells' weighted mean.", "check_against_measurements": {"summary": "Against published spectra of 18 monolayers on clean conductors (such as those of Bruix et al.), hole barriers were 0.20 eV off (root mean square, and 0.64 at worst), and the change from one channel to another 0.13 eV off, while three monolayer transistors' electron barriers (Xing et al. and Liu et al.) were 0.16 to 0.63 eV under the calculated ones. The change from one contact to another is much less sure: in those spectra it was 0.23 eV off, no better than predicting no change (0.20), and in devices, mostly of thicker flakes that were calculated as one sheet, it was 0.34 eV off against 0.42, a gain that rests on one laboratory's series, with only 5 of 14 large calculated changes measured at half their size or more. One more measured contact gave no result, as its relaxation didn't settle. A later comparison, with one spectrum each of MoSSe, WSSe, PtTe₂, phosphorene, arsenene and PbI₂ (such as that of Sakano et al.), was worse: their hole barriers were 0.38 eV off (0.73 for phosphorene), and a change of channel 0.41 eV, against 0.73 for predicting none. Beyond those, only the dichalcogenides of Mo and W, PtSe₂, InSe and GaSe were compared. The other properties, the metallic compounds and most of the other contacts weren't.", "properties": {"electron barrier": {"bar": "missed, with an error of 0.23 eV in a change of contact in spectra, against 0.20 for predicting no change, though it met the bar in devices and, over all the spectra, for a change of channel", "least_change_taken_as_resolved": "0.45 eV"}, "hole barrier": {"bar": "missed, with an error of 0.23 eV in a change of contact in spectra, against 0.20 for predicting no change, though it met the bar in devices and, over all the spectra, for a change of channel", "least_change_taken_as_resolved": "0.45 eV"}}, "failed": {"a barrier's change between two contacts, against spectra": "an error in a change of 0.23 eV, against a bar of 0.40 and 0.20 for predicting no change, though it beat that against devices"}}, "limits": "This is an ideal, clean and static contact to an undoped sheet, unlike a metal that is evaporated straight onto one. The free sheet's edges are moved rigidly, which leaves out the contact's screening of the gap and the mixing of their states. Barriers read from transistors can be far lower. Only pure Fe, Co and Ni have spin, and no charge density wave is looked for, though a contact's free top layer can relax into one. The sheet can shift one thin slab's work function by up to about 0.3 eV.", "caution": "Some of these results are doubtful; see the notes after them.", "definitions": "The electron barrier is the sheet's conduction edge less the Fermi level, and the hole barrier the Fermi level less its valence edge. The spacing is between the two facing planes of atoms. The work of separation parts the two without letting either relax.", "free_sheet": {"structure": "pentagonal", "lattice_A": [5.407, 5.526], "ionisation_energy_eV": 6.224, "electron_affinity_eV": 3.987}, "values": {"electron_barrier_eV": 0.499, "hole_barrier_eV": 1.738, "work_function_of_slab_underside_eV": 5.011, "vacuum_level_change_on_adding_sheet_eV": -0.467, "rigid_work_of_separation_J_per_m2": 0.835, "spacing_between_outer_planes_A": 2.309}, "cells": [{"contact_thickness": "6 planes", "contact_strains": [0.0277, -0.0215], "area_A2": 179.28, "weight": 0.5, "values": {"electron_barrier_eV": 0.47, "hole_barrier_eV": 1.767, "work_function_of_slab_underside_eV": 4.921, "vacuum_level_change_on_adding_sheet_eV": -0.424, "rigid_work_of_separation_J_per_m2": 0.837, "spacing_between_outer_planes_A": 2.305}, "largest_force_eV_per_A": 0.028, "structure_from_learned_potential": {"cell_A": [[10.814, 5.526, 0.0], [-10.814, 11.052, 0.0], [0.0, 0.0, 24.916]], "symbols": ["S", "S", "Pd", "Pd", "S", "S", "S", "S", "Pd", "Pd", "S", "S", "S", "S", "Pd", "Pd", "S", "S", "S", "S", "Pd", "Pd", "S", "S", "S", "S", "Pd", "Pd", "S", "S", "S", "S", "Pd", "Pd", "S", "S", "Au", "Au", "Au", "Au", "Au", "Au", "Au", "Au", "Au", "Au", "Au", "Au", "Au", "Au", "Au", "Au", "Au", "Au", "Au", "Au", "Au", "Au", "Au", "Au", "Au", "Au", "Au", "Au", "Au", "Au", "Au", "Au", "Au", "Au", "Au", "Au", "Au", "Au", "Au", "Au", "Au", "Au", "Au", "Au", "Au", "Au", "Au", "Au", "Au", "Au", "Au", "Au", "Au", "Au", "Au", "Au", "Au", "Au", "Au", "Au", "Au", "Au", "Au", "Au", "Au", "Au", "Au", "Au", "Au", "Au", "Au", "Au", "Au", "Au", "Au", "Au", "Au", "Au", "Au", "Au", "Au", "Au", "Au", "Au", "Au", "Au", "Au", "Au", "Au", "Au"], "positions_A": [[-10.591, 19.434, 17.794], [-8.969, 22.172, 17.708], [-8.45, 20.014, 17.082], [-5.664, 22.8, 17.215], [-7.76, 23.473, 16.587], [-6.29, 20.645, 16.554], [-10.536, 24.941, 17.825], [-8.968, 27.749, 17.8], [-8.389, 25.591, 17.205], [-5.674, 28.319, 17.065], [-7.842, 28.899, 16.469], [-6.217, 26.127, 16.551], [-5.134, 13.896, 17.748], [-3.541, 16.678, 17.868], [-2.999, 14.543, 17.135], [-0.303, 17.256, 17.056], [-2.497, 17.8, 16.453], [-0.827, 15.086, 16.503], [-5.169, 19.421, 17.816], [-3.541, 22.142, 17.863], [-3.055, 20.003, 17.058], [-0.316, 22.807, 17.162], [-2.485, 23.391, 16.536], [-0.912, 20.674, 16.537], [-5.135, 24.956, 17.916], [-3.546, 27.72, 17.76], [-3.021, 25.557, 17.15], [-0.251, 28.333, 17.03], [-2.405, 28.979, 16.538], [-0.882, 26.125, 16.46], [0.255, 19.406, 17.702], [1.832, 22.162, 17.818], [2.374, 20.042, 17.002], [5.101, 22.811, 17.2], [2.939, 23.366, 16.52], [4.552, 20.691, 16.534], [-7.261, 7.315, 14.185], [-7.977, 11.409, 14.198], [-3.564, 3.704, 14.18], [-4.33, 7.727, 14.232], [-5.097, 11.788, 14.186], [-0.009, 0.012, 14.193], [-0.673, 4.022, 14.157], [-1.367, 8.156, 14.204], [-2.236, 12.11, 14.158], [2.167, 4.4, 14.195], [1.522, 8.495, 14.221], [0.634, 12.502, 14.225], [5.069, 4.748, 14.206], [4.4, 8.852, 14.206], [7.906, 5.182, 14.246], [2.516, 10.667, 12.816], [-9.034, 9.196, 12.882], [6.113, 6.983, 12.876], [5.438, 11.074, 12.84], [-6.159, 9.54, 12.889], [-1.1, 14.37, 12.859], [-1.814, 1.83, 12.816], [-2.485, 5.937, 12.882], [-3.282, 9.912, 12.842], [1.074, 2.199, 12.828], [0.391, 6.286, 12.877], [-0.355, 10.324, 12.81], [3.965, 2.568, 12.806], [3.271, 6.629, 12.874], [-3.954, 14.022, 12.867], [1.442, 8.473, 11.323], [0.721, 12.526, 11.323], [5.046, 4.789, 11.323], [4.326, 8.842, 11.323], [-7.209, 7.368, 11.323], [-2.163, 12.157, 11.323], [7.93, 5.158, 11.323], [7.209, 9.21, 11.323], [-4.326, 7.736, 11.323], [10.814, 5.526, 11.323], [-0.721, 4.052, 11.323], [-1.442, 8.105, 11.323], [-7.93, 11.421, 11.323], [2.163, 4.421, 11.323], [-5.046, 11.789, 11.323], [0.36, 6.263, 9.87], [-0.36, 10.315, 9.87], [3.965, 2.579, 9.87], [3.244, 6.631, 9.87], [2.523, 10.684, 9.87], [-3.244, 9.947, 9.87], [-3.965, 13.999, 9.87], [6.128, 7.0, 9.87], [5.407, 11.052, 9.87], [-1.081, 14.368, 9.87], [9.012, 7.368, 9.87], [-2.523, 5.894, 9.87], [1.802, 14.736, 9.87], [1.081, 2.21, 9.87], [-6.128, 9.578, 9.87], [-0.721, 4.052, 8.288], [-1.442, 8.105, 8.288], [-7.93, 11.421, 8.288], [2.163, 4.421, 8.288], [1.442, 8.473, 8.288], [-4.326, 7.736, 8.288], [-5.046, 11.789, 8.288], [5.046, 4.789, 8.288], [4.326, 8.842, 8.288], [-2.163, 12.157, 8.288], [7.93, 5.158, 8.288], [-3.605, 3.684, 8.288], [0.721, 12.526, 8.288], [0.0, 0.0, 8.288], [-7.209, 7.368, 8.288], [-1.802, 1.842, 7.0], [-2.523, 5.894, 7.0], [1.802, 14.736, 7.0], [1.081, 2.21, 7.0], [0.36, 6.263, 7.0], [5.407, 11.052, 7.0], [-6.128, 9.578, 7.0], [3.965, 2.579, 7.0], [3.244, 6.631, 7.0], [-3.244, 9.947, 7.0], [-3.965, 13.999, 7.0], [6.128, 7.0, 7.0], [-0.36, 10.315, 7.0], [-1.081, 14.368, 7.0], [2.523, 10.684, 7.0]]}, "structure_after_dft": {"cell_A": [[10.814, 5.526, 0.0], [-10.814, 11.052, 0.0], [0.0, 0.0, 24.916]], "symbols": ["S", "S", "Pd", "Pd", "S", "S", "S", "S", "Pd", "Pd", "S", "S", "S", "S", "Pd", "Pd", "S", "S", "S", "S", "Pd", "Pd", "S", "S", "S", "S", "Pd", "Pd", "S", "S", "S", "S", "Pd", "Pd", "S", "S", "Au", "Au", "Au", "Au", "Au", "Au", "Au", "Au", "Au", "Au", "Au", "Au", "Au", "Au", "Au", "Au", "Au", "Au", "Au", "Au", "Au", "Au", "Au", "Au", "Au", "Au", "Au", "Au", "Au", "Au", "Au", "Au", "Au", "Au", "Au", "Au", "Au", "Au", "Au", "Au", "Au", "Au", "Au", "Au", "Au", "Au", "Au", "Au", "Au", "Au", "Au", "Au", "Au", "Au", "Au", "Au", "Au", "Au", "Au", "Au", "Au", "Au", "Au", "Au", "Au", "Au", "Au", "Au", "Au", "Au", "Au", "Au", "Au", "Au", "Au", "Au", "Au", "Au", "Au", "Au", "Au", "Au", "Au", "Au", "Au", "Au", "Au", "Au", "Au", "Au"], "positions_A": [[-10.597, 19.454, 17.707], [-8.993, 22.171, 17.634], [-8.464, 20.039, 16.969], [-5.681, 22.824, 17.137], [-7.782, 23.485, 16.485], [-6.292, 20.666, 16.45], [-10.564, 24.943, 17.742], [-8.985, 27.744, 17.766], [-8.415, 25.603, 17.131], [-5.687, 28.338, 17.021], [-7.863, 28.905, 16.417], [-6.234, 26.144, 16.529], [-5.139, 13.907, 17.702], [-3.56, 16.692, 17.76], [-3.012, 14.558, 17.009], [-0.311, 17.285, 17.0], [-2.503, 17.839, 16.364], [-0.819, 15.116, 16.398], [-5.188, 19.421, 17.729], [-3.574, 22.142, 17.861], [-3.063, 20.031, 17.012], [-0.321, 22.824, 17.092], [-2.511, 23.381, 16.526], [-0.909, 20.681, 16.491], [-5.156, 24.974, 17.898], [-3.558, 27.726, 17.717], [-3.051, 25.569, 17.087], [-0.272, 28.344, 16.92], [-2.434, 28.976, 16.438], [-0.916, 26.129, 16.357], [0.237, 19.415, 17.692], [1.827, 22.181, 17.764], [2.36, 20.05, 16.964], [5.088, 22.822, 17.067], [2.91, 23.371, 16.43], [4.543, 20.676, 16.447], [-7.196, 7.317, 14.117], [-7.952, 11.404, 14.136], [-3.56, 3.713, 14.122], [-4.32, 7.73, 14.212], [-5.08, 11.789, 14.125], [0.012, -0.003, 14.149], [-0.68, 4.026, 14.096], [-1.364, 8.139, 14.155], [-2.196, 12.116, 14.066], [2.166, 4.413, 14.134], [1.516, 8.492, 14.164], [0.66, 12.508, 14.164], [5.085, 4.784, 14.146], [4.389, 8.851, 14.113], [7.919, 5.156, 14.19], [2.522, 10.674, 12.812], [-9.023, 9.186, 12.87], [6.143, 6.998, 12.855], [5.462, 11.077, 12.828], [-6.143, 9.55, 12.864], [-1.091, 14.377, 12.834], [-1.798, 1.814, 12.816], [-2.479, 5.941, 12.859], [-3.274, 9.901, 12.839], [1.083, 2.196, 12.836], [0.4, 6.288, 12.865], [-0.337, 10.316, 12.805], [3.967, 2.58, 12.815], [3.28, 6.622, 12.844], [-3.961, 14.015, 12.849], [1.442, 8.473, 11.31], [0.721, 12.526, 11.31], [5.046, 4.789, 11.31], [4.326, 8.842, 11.31], [-7.209, 7.368, 11.31], [-2.163, 12.157, 11.31], [7.93, 5.158, 11.31], [7.209, 9.21, 11.31], [-4.326, 7.736, 11.31], [10.814, 5.526, 11.31], [-0.721, 4.052, 11.31], [-1.442, 8.105, 11.31], [-7.93, 11.421, 11.31], [2.163, 4.421, 11.31], [-5.046, 11.789, 11.31], [0.36, 6.263, 9.925], [-0.36, 10.315, 9.925], [3.965, 2.579, 9.925], [3.244, 6.631, 9.925], [2.523, 10.684, 9.925], [-3.244, 9.947, 9.925], [-3.965, 13.999, 9.925], [6.128, 7.0, 9.925], [5.407, 11.052, 9.925], [-1.081, 14.368, 9.925], [9.012, 7.368, 9.925], [-2.523, 5.894, 9.925], [1.802, 14.736, 9.925], [1.081, 2.21, 9.925], [-6.128, 9.578, 9.925], [-0.721, 4.052, 8.366], [-1.442, 8.105, 8.366], [-7.93, 11.421, 8.366], [2.163, 4.421, 8.366], [1.442, 8.473, 8.366], [-4.326, 7.736, 8.366], [-5.046, 11.789, 8.366], [5.046, 4.789, 8.366], [4.326, 8.842, 8.366], [-2.163, 12.157, 8.366], [7.93, 5.158, 8.366], [-3.605, 3.684, 8.366], [0.721, 12.526, 8.366], [0.0, 0.0, 8.366], [-7.209, 7.368, 8.366], [-1.802, 1.842, 7.096], [-2.523, 5.894, 7.096], [1.802, 14.736, 7.096], [1.081, 2.21, 7.096], [0.36, 6.263, 7.096], [5.407, 11.052, 7.096], [-6.128, 9.578, 7.096], [3.965, 2.579, 7.096], [3.244, 6.631, 7.096], [-3.244, 9.947, 7.096], [-3.965, 13.999, 7.096], [6.128, 7.0, 7.096], [-0.36, 10.315, 7.096], [-1.081, 14.368, 7.096], [2.523, 10.684, 7.096]]}}, {"contact_thickness": "7 planes", "contact_strains": [0.0277, -0.0215], "area_A2": 179.28, "weight": 0.5, "values": {"electron_barrier_eV": 0.529, "hole_barrier_eV": 1.708, "work_function_of_slab_underside_eV": 5.101, "vacuum_level_change_on_adding_sheet_eV": -0.509, "rigid_work_of_separation_J_per_m2": 0.834, "spacing_between_outer_planes_A": 2.314}, "largest_force_eV_per_A": 0.035, "structure_from_learned_potential": {"cell_A": [[10.814, 5.526, 0.0], [-10.814, 11.052, 0.0], [0.0, 0.0, 26.376]], "symbols": ["S", "S", "Pd", "Pd", "S", "S", "S", "S", "Pd", "Pd", "S", "S", "S", "S", "Pd", "Pd", "S", "S", "S", "S", "Pd", "Pd", "S", "S", "S", "S", "Pd", "Pd", "S", "S", "S", "S", "Pd", "Pd", "S", "S", "Au", "Au", "Au", "Au", "Au", "Au", "Au", "Au", "Au", "Au", "Au", "Au", "Au", "Au", "Au", "Au", "Au", "Au", "Au", "Au", "Au", "Au", "Au", "Au", "Au", "Au", "Au", "Au", "Au", "Au", "Au", "Au", "Au", "Au", "Au", "Au", "Au", "Au", "Au", "Au", "Au", "Au", "Au", "Au", "Au", "Au", "Au", "Au", "Au", "Au", "Au", "Au", "Au", "Au", "Au", "Au", "Au", "Au", "Au", "Au", "Au", "Au", "Au", "Au", "Au", "Au", "Au", "Au", "Au", "Au", "Au", "Au", "Au", "Au", "Au", "Au", "Au", "Au", "Au", "Au", "Au", "Au", "Au", "Au", "Au", "Au", "Au", "Au", "Au", "Au", "Au", "Au", "Au", "Au", "Au", "Au", "Au", "Au", "Au", "Au", "Au", "Au", "Au", "Au", "Au"], "positions_A": [[-6.3, 11.605, 19.234], [-4.678, 14.34, 19.166], [-4.159, 12.185, 18.53], [-1.372, 14.971, 18.683], [-3.467, 15.642, 18.047], [-2.0, 12.825, 18.017], [-6.24, 17.109, 19.292], [-4.675, 19.918, 19.251], [-4.095, 17.76, 18.664], [-1.376, 20.491, 18.524], [-3.541, 21.08, 17.936], [-1.923, 18.298, 18.013], [-0.841, 6.071, 19.212], [0.751, 8.855, 19.326], [1.297, 6.714, 18.615], [3.995, 9.425, 18.506], [1.8, 9.967, 17.907], [3.468, 7.25, 17.97], [-0.872, 11.591, 19.263], [0.755, 14.31, 19.317], [1.239, 12.175, 18.502], [3.977, 14.979, 18.612], [1.804, 15.555, 17.984], [3.384, 12.848, 17.989], [-0.841, 17.127, 19.376], [0.747, 19.885, 19.212], [1.268, 17.723, 18.595], [4.042, 20.505, 18.487], [1.891, 21.158, 18.007], [3.403, 18.3, 17.906], [4.556, 11.579, 19.146], [6.129, 14.342, 19.264], [6.674, 12.222, 18.454], [9.396, 14.984, 18.645], [7.235, 15.54, 17.963], [8.856, 12.862, 17.979], [-7.164, 7.339, 15.613], [-7.862, 11.476, 15.664], [-3.653, 3.671, 15.651], [-4.322, 7.717, 15.661], [-4.968, 11.806, 15.674], [-0.013, 0.003, 15.692], [-0.778, 4.047, 15.646], [-1.423, 8.062, 15.662], [-2.09, 12.16, 15.662], [2.084, 4.37, 15.62], [1.42, 8.509, 15.708], [0.758, 12.539, 15.642], [4.95, 4.762, 15.692], [4.315, 8.866, 15.647], [7.864, 5.105, 15.647], [2.513, 10.676, 14.264], [-8.981, 9.253, 14.346], [6.097, 6.981, 14.347], [5.408, 11.048, 14.284], [-6.104, 9.598, 14.339], [-1.053, 14.39, 14.311], [-1.841, 1.8, 14.348], [-2.52, 5.882, 14.264], [-3.221, 9.941, 14.33], [1.041, 2.177, 14.298], [0.378, 6.288, 14.336], [-0.378, 10.296, 14.333], [3.973, 2.589, 14.265], [3.225, 6.633, 14.329], [-3.971, 13.982, 14.277], [1.442, 8.473, 12.801], [0.721, 12.526, 12.801], [5.046, 4.789, 12.801], [4.326, 8.842, 12.801], [-7.209, 7.368, 12.801], [-2.163, 12.157, 12.801], [7.93, 5.158, 12.801], [7.209, 9.21, 12.801], [-4.326, 7.736, 12.801], [10.814, 5.526, 12.801], [-0.721, 4.052, 12.801], [-1.442, 8.105, 12.801], [-7.93, 11.421, 12.801], [2.163, 4.421, 12.801], [-5.046, 11.789, 12.801], [0.36, 6.263, 11.294], [-0.36, 10.315, 11.294], [3.965, 2.579, 11.294], [3.244, 6.631, 11.294], [2.523, 10.684, 11.294], [-3.244, 9.947, 11.294], [-3.965, 13.999, 11.294], [6.128, 7.0, 11.294], [5.407, 11.052, 11.294], [-1.081, 14.368, 11.294], [9.012, 7.368, 11.294], [-2.523, 5.894, 11.294], [1.802, 14.736, 11.294], [1.081, 2.21, 11.294], [-6.128, 9.578, 11.294], [-0.721, 4.052, 9.871], [-1.442, 8.105, 9.871], [-7.93, 11.421, 9.871], [2.163, 4.421, 9.871], [1.442, 8.473, 9.871], [-4.326, 7.736, 9.871], [-5.046, 11.789, 9.871], [5.046, 4.789, 9.871], [4.326, 8.842, 9.871], [-2.163, 12.157, 9.871], [7.93, 5.158, 9.871], [-3.605, 3.684, 9.871], [0.721, 12.526, 9.871], [0.0, 0.0, 9.871], [-7.209, 7.368, 9.871], [-1.802, 1.842, 8.263], [-2.523, 5.894, 8.263], [1.802, 14.736, 8.263], [1.081, 2.21, 8.263], [0.36, 6.263, 8.263], [5.407, 11.052, 8.263], [-6.128, 9.578, 8.263], [3.965, 2.579, 8.263], [3.244, 6.631, 8.263], [-3.244, 9.947, 8.263], [-3.965, 13.999, 8.263], [6.128, 7.0, 8.263], [-0.36, 10.315, 8.263], [-1.081, 14.368, 8.263], [2.523, 10.684, 8.263], [7.93, 5.158, 7.0], [-3.605, 3.684, 7.0], [0.721, 12.526, 7.0], [0.0, 0.0, 7.0], [-0.721, 4.052, 7.0], [4.326, 8.842, 7.0], [-7.209, 7.368, 7.0], [-7.93, 11.421, 7.0], [2.163, 4.421, 7.0], [-4.326, 7.736, 7.0], [-5.046, 11.789, 7.0], [5.046, 4.789, 7.0], [-1.442, 8.105, 7.0], [-2.163, 12.157, 7.0], [1.442, 8.473, 7.0]]}, "structure_after_dft": {"cell_A": [[10.814, 5.526, 0.0], [-10.814, 11.052, 0.0], [0.0, 0.0, 26.376]], "symbols": ["S", "S", "Pd", "Pd", "S", "S", "S", "S", "Pd", "Pd", "S", "S", "S", "S", "Pd", "Pd", "S", "S", "S", "S", "Pd", "Pd", "S", "S", "S", "S", "Pd", "Pd", "S", "S", "S", "S", "Pd", "Pd", "S", "S", "Au", "Au", "Au", "Au", "Au", "Au", "Au", "Au", "Au", "Au", "Au", "Au", "Au", "Au", "Au", "Au", "Au", "Au", "Au", "Au", "Au", "Au", "Au", "Au", "Au", "Au", "Au", "Au", "Au", "Au", "Au", "Au", "Au", "Au", "Au", "Au", "Au", "Au", "Au", "Au", "Au", "Au", "Au", "Au", "Au", "Au", "Au", "Au", "Au", "Au", "Au", "Au", "Au", "Au", "Au", "Au", "Au", "Au", "Au", "Au", "Au", "Au", "Au", "Au", "Au", "Au", "Au", "Au", "Au", "Au", "Au", "Au", "Au", "Au", "Au", "Au", "Au", "Au", "Au", "Au", "Au", "Au", "Au", "Au", "Au", "Au", "Au", "Au", "Au", "Au", "Au", "Au", "Au", "Au", "Au", "Au", "Au", "Au", "Au", "Au", "Au", "Au", "Au", "Au", "Au"], "positions_A": [[-6.304, 11.63, 19.19], [-4.704, 14.344, 19.161], [-4.175, 12.22, 18.456], [-1.394, 15.006, 18.608], [-3.508, 15.653, 17.965], [-2.006, 12.85, 17.938], [-6.262, 17.128, 19.249], [-4.696, 19.923, 19.239], [-4.124, 17.781, 18.604], [-1.388, 20.523, 18.5], [-3.568, 21.095, 17.893], [-1.95, 18.332, 17.99], [-0.844, 6.085, 19.202], [0.724, 8.876, 19.229], [1.283, 6.738, 18.512], [3.987, 9.462, 18.473], [1.793, 10.02, 17.831], [3.474, 7.287, 17.892], [-0.896, 11.592, 19.201], [0.716, 14.321, 19.319], [1.226, 12.209, 18.475], [3.97, 15.003, 18.563], [1.783, 15.562, 17.985], [3.39, 12.857, 17.965], [-0.862, 17.155, 19.35], [0.729, 19.899, 19.201], [1.242, 17.751, 18.544], [4.024, 20.531, 18.433], [1.862, 21.161, 17.931], [3.384, 18.325, 17.85], [4.537, 11.59, 19.177], [6.12, 14.365, 19.224], [6.654, 12.233, 18.433], [9.377, 14.996, 18.519], [7.199, 15.559, 17.886], [8.846, 12.842, 17.902], [-7.156, 7.341, 15.561], [-7.859, 11.44, 15.618], [-3.626, 3.645, 15.59], [-4.308, 7.719, 15.611], [-4.965, 11.817, 15.621], [0.018, -0.004, 15.668], [-0.761, 4.057, 15.602], [-1.402, 8.127, 15.612], [-2.096, 12.153, 15.576], [2.136, 4.379, 15.538], [1.44, 8.452, 15.653], [0.774, 12.549, 15.592], [4.982, 4.752, 15.64], [4.329, 8.849, 15.607], [7.964, 5.129, 15.59], [2.528, 10.659, 14.253], [-8.966, 9.246, 14.287], [6.113, 6.962, 14.32], [5.421, 11.04, 14.275], [-6.087, 9.6, 14.312], [-1.028, 14.39, 14.275], [-1.81, 1.822, 14.282], [-2.515, 5.899, 14.261], [-3.215, 9.935, 14.271], [1.052, 2.17, 14.278], [0.365, 6.275, 14.296], [-0.339, 10.314, 14.288], [3.987, 2.575, 14.241], [3.24, 6.637, 14.268], [-3.96, 14.003, 14.258], [1.442, 8.473, 12.779], [0.721, 12.526, 12.779], [5.046, 4.789, 12.779], [4.326, 8.842, 12.779], [-7.209, 7.368, 12.779], [-2.163, 12.157, 12.779], [7.93, 5.158, 12.779], [7.209, 9.21, 12.779], [-4.326, 7.736, 12.779], [10.814, 5.526, 12.779], [-0.721, 4.052, 12.779], [-1.442, 8.105, 12.779], [-7.93, 11.421, 12.779], [2.163, 4.421, 12.779], [-5.046, 11.789, 12.779], [0.36, 6.263, 11.314], [-0.36, 10.315, 11.314], [3.965, 2.579, 11.314], [3.244, 6.631, 11.314], [2.523, 10.684, 11.314], [-3.244, 9.947, 11.314], [-3.965, 13.999, 11.314], [6.128, 7.0, 11.314], [5.407, 11.052, 11.314], [-1.081, 14.368, 11.314], [9.012, 7.368, 11.314], [-2.523, 5.894, 11.314], [1.802, 14.736, 11.314], [1.081, 2.21, 11.314], [-6.128, 9.578, 11.314], [-0.721, 4.052, 9.91], [-1.442, 8.105, 9.91], [-7.93, 11.421, 9.91], [2.163, 4.421, 9.91], [1.442, 8.473, 9.91], [-4.326, 7.736, 9.91], [-5.046, 11.789, 9.91], [5.046, 4.789, 9.91], [4.326, 8.842, 9.91], [-2.163, 12.157, 9.91], [7.93, 5.158, 9.91], [-3.605, 3.684, 9.91], [0.721, 12.526, 9.91], [0.0, 0.0, 9.91], [-7.209, 7.368, 9.91], [-1.802, 1.842, 8.337], [-2.523, 5.894, 8.337], [1.802, 14.736, 8.337], [1.081, 2.21, 8.337], [0.36, 6.263, 8.337], [5.407, 11.052, 8.337], [-6.128, 9.578, 8.337], [3.965, 2.579, 8.337], [3.244, 6.631, 8.337], [-3.244, 9.947, 8.337], [-3.965, 13.999, 8.337], [6.128, 7.0, 8.337], [-0.36, 10.315, 8.337], [-1.081, 14.368, 8.337], [2.523, 10.684, 8.337], [7.93, 5.158, 7.077], [-3.605, 3.684, 7.077], [0.721, 12.526, 7.077], [0.0, 0.0, 7.077], [-0.721, 4.052, 7.077], [4.326, 8.842, 7.077], [-7.209, 7.368, 7.077], [-7.93, 11.421, 7.077], [2.163, 4.421, 7.077], [-4.326, 7.736, 7.077], [-5.046, 11.789, 7.077], [5.046, 4.789, 7.077], [-1.442, 8.105, 7.077], [-2.163, 12.157, 7.077], [1.442, 8.473, 7.077]]}}], "notes_on_the_results": {"notes": ["some of the sheet's atoms lie about a bond's length from the contact's, so mixed states may lie in its gap"]}, "run_times": ["starting structure from the learned potential PET-MAD, 2 runs (126 to 141 atoms): 54 to 57 s each on 16 vCPUs (Intel Xeon).", "r²SCAN+rVV10 relaxation in our DFT code, 2 runs (126 to 141 atoms): 642 to 925 s each on 60 vCPUs (AMD EPYC, Intel Xeon).", "r²SCAN+rVV10 single point in our DFT code, 2 runs (126 to 141 atoms): 243 to 310 s each on 60 vCPUs (Intel Xeon).", "r²SCAN+rVV10 single points on the whole and its two parts in our DFT code (126 atoms): 245 s on 60 vCPUs (Intel Xeon).", "r²SCAN+rVV10 single points on the whole and its two parts in our DFT code (141 atoms): 621 s on 60 vCPUs (AMD EPYC)."]}